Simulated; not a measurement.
{"material": "amorphous SiO₂/largely crystalline HfO₂ with an oxide layer of 75% Li and 25% Pr", "family": "dipole layers between amorphous silica and largely crystalline hafnia", "design": {"dopant": "Pr", "codopant": "Li", "share": 75}, "added_cations_1e14_per_cm2": {"Li": 5.44, "Pr": 1.81}, "method": "Learned potentials made this structure. NEP89 quenched the two films, and PET-MAD relaxed them, and then, with every mass set to 25 u, melted the middle of the stack at 5000 K, held it at 3200 K for 4.5 ps, cooled it to 1400 K in 9 ps and then to 100 K, and relaxed it. r²SCAN in our DFT code at 500 eV (PAW, Γ point, dipole correction) then relaxed it for up to 12 steps, towards 0.12 eV/Å. Atoms tagged 0 stayed where the potentials put them, and those tagged 2 moved as one body. The undoped stacks' and crystalline oxides' values were calculated beforehand in our DFT code, with the same PAW files. A threshold shift is the vacuum step of a blank, which is the same stack with a layer of HfO₂, less this stack's. The learned potential is poor for open 4f shells, so it melted La in place of Pr, and only the DFT relaxation tells the two apart. There Pr is trivalent, with its 4f electrons held in the core, so their levels are left out of the gap.", "check_against_measurements": "This method missed its check: for six elements, differences between mean shifts were 0.32 V off, where 0.25 was allowed and predicting no change gives 0.44. That supports a large change's direction, and not its size. The other quantities are unchecked. No measured shift was compared for Li. No measured shift was compared for Pr.", "limits": "There is no silicon channel, gate metal or fixed charge, and the layer was put at the interface by hand. The potentials have no explicit long-range electrostatics. PET-MAD's energies favour large dipoles more than r²SCAN's do, so it probably exaggerates differences between layers. The slab's free faces can set its gap. The melt's height is fixed by an assumed volume for each oxide, which the added thickness mostly repeats.", "note": "This is one small glass. Its step scatters from glass to glass by 0.6 to 1.2 V, depending on the layer, so only the mean of many is a prediction. A state's shares are as our DFT code divides it among the atoms, and another division would give other shares.", "caution": "Some of these results are doubtful; see the notes after them.", "zero_of_the_shifts": "The blank only adds HfO₂ to HfO₂, which should shift nothing, yet its vacuum step lies 0.26 ± 0.05 V from that of the stack with no layer, for an unknown cause. So the zero of these shifts is unsure by about that much, and those from the blank were mostly more negative than the measured ones.", "threshold_shift_of_all_cells_V": {"mean": -0.906, "standard_error": 0.068, "cells": 128, "mean_from_the_stack_with_no_layer": -0.641}, "r2SCAN": {"vacuum_step_hafnia_less_silica_eV": 0.254, "slab_gap_eV": 3.926, "highest_filled_state_shares": {"O": 0.96, "Si": 0.0, "Hf": 0.04, "Pr": 0.0, "Li": 0.0}, "lowest_empty_state_shares": {"O": 0.67, "Si": 0.17, "Hf": 0.09, "Pr": 0.01, "Li": 0.06}, "threshold_shift_V": -2.253, "largest_force_left_eV_per_angstrom": 0.102, "dopants": {"Li": {"effective_coordination_number": 3.49, "oxygen_bond_angstrom": 2.005, "share_of_its_oxygens_on_Si": 0.63, "share_of_its_oxygens_on_Hf": 0.53}, "Pr": {"effective_coordination_number": 4.89, "oxygen_bond_angstrom": 2.386, "share_of_its_oxygens_on_Si": 0.5, "share_of_its_oxygens_on_Hf": 0.7}}, "Si_O_Si_bridges": 43, "oxygens_on_one_Si": 10, "O_O_bonds": 0}, "HSE06_on_that_structure": {"vacuum_step_hafnia_less_silica_eV": 0.16, "slab_gap_eV": 4.973}, "structure_from_the_learned_potentials": {"cell_angstrom": [10.5, 10.5, 28.0], "elements": "O O O O Si O O Si O O O Si O O Si O O Si O O O O O O O O O O Si O Si O Si O O Si O Si O O O O Si O Si O O Si O O Si Si Si O O Si O O O O O Si Si O Si Si O Si Si Si O O O O O O O O O O O Hf Hf O Hf Hf O O O O O O O O O O O O O Hf O Hf O Hf O O O Hf O O O O Hf O O O O O Hf O Hf O Hf Hf Hf Hf Hf Hf Hf Hf O O O Hf Hf O O Hf O O O Hf O Hf Pr O Li O Li Li Li Li O O O O Li Pr", "tags": "10111101010011110011001101001001100010001001010101010111000000010100100111211111222121211122212122222212121112221111221211211111212212222222111211111111111111", "positions_angstrom": [[0.754, 1.555, 10.134], [8.316, 8.392, 5.497], [4.521, 3.648, 11.799], [0.275, 2.965, 12.322], [0.622, 3.038, 10.741], [8.984, 4.9, 12.589], [6.318, 6.711, 5.318], [3.426, 2.573, 11.253], [1.421, 1.264, 5.572], [6.275, 0.458, 10.428], [6.534, 1.057, 5.997], [5.37, 5.598, 6.01], [4.029, 9.651, 10.245], [4.392, 5.274, 9.715], [7.352, 10.018, 11.168], [9.85, 3.747, 9.982], [9.181, 1.003, 5.638], [1.27, 0.757, 8.869], [8.418, 0.422, 11.964], [2.972, 1.555, 12.418], [0.269, 9.429, 5.773], [5.67, 9.144, 5.805], [6.653, 9.018, 12.271], [3.128, 7.487, 9.027], [2.613, 5.385, 7.613], [6.412, 5.364, 11.496], [7.86, 4.992, 8.174], [8.038, 2.604, 7.355], [4.825, 5.192, 11.304], [3.978, 0.631, 5.773], [2.709, 4.539, 6.229], [8.392, 7.263, 12.241], [2.673, 8.735, 9.992], [3.137, 3.019, 6.526], [5.168, 0.045, 8.07], [8.206, 8.943, 8.397], [1.512, 9.708, 9.378], [0.126, 0.5, 6.156], [1.202, 4.577, 5.637], [2.591, 0.856, 7.942], [2.172, 3.532, 10.682], [9.595, 8.329, 7.818], [6.825, 8.054, 6.079], [2.241, 8.397, 11.487], [2.78, 1.459, 6.441], [4.097, 1.774, 9.982], [8.992, 4.563, 5.835], [7.624, 8.196, 13.361], [10.44, 6.802, 5.844], [9.922, 0.801, 14.206], [10.389, 5.257, 6.317], [9.688, 3.636, 13.352], [3.793, 6.082, 8.454], [10.493, 3.895, 14.702], [9.064, 6.134, 10.166], [8.432, 0.995, 13.55], [3.939, 5.173, 5.341], [8.042, 10.459, 7.832], [7.034, 8.044, 7.708], [0.086, 0.824, 7.768], [4.993, 6.322, 7.41], [9.786, 8.22, 6.203], [7.77, 4.099, 6.825], [7.999, 8.999, 10.009], [9.235, 4.966, 9.044], [4.857, 0.385, 9.624], [6.305, 4.276, 6.166], [5.329, 0.082, 6.447], [9.522, 6.22, 11.769], [7.97, 1.132, 6.72], [10.423, 5.112, 7.952], [6.686, 4.766, 14.944], [8.104, 2.023, 16.935], [5.698, 2.164, 17.92], [5.658, 7.065, 22.628], [9.297, 7.144, 19.044], [4.282, 7.175, 19.021], [7.014, 10.268, 18.656], [3.649, 3.523, 18.959], [2.198, 5.321, 14.161], [8.421, 1.814, 20.865], [1.701, 8.811, 22.254], [4.287, 0.062, 21.155], [9.203, 3.402, 19.037], [9.534, 3.564, 21.155], [2.287, 6.964, 13.029], [5.699, 5.308, 20.672], [0.542, 6.426, 12.039], [9.625, 9.219, 16.755], [1.858, 5.479, 17.257], [8.1, 7.06, 22.68], [2.848, 0.062, 22.678], [3.172, 5.312, 20.866], [0.987, 7.629, 14.781], [0.407, 7.064, 22.626], [8.804, 8.974, 14.042], [5.658, 3.561, 22.63], [0.45, 8.81, 20.669], [2.848, 3.561, 22.682], [1.7, 5.311, 22.254], [8.099, 0.061, 22.678], [6.953, 8.81, 22.255], [1.806, 10.367, 15.009], [1.701, 1.809, 22.254], [9.588, 5.711, 16.537], [0.449, 5.312, 20.668], [9.862, 10.457, 19.075], [0.843, 5.709, 15.62], [1.711, 1.146, 18.046], [3.171, 1.813, 20.866], [8.423, 8.811, 20.865], [8.42, 5.313, 20.864], [6.205, 6.21, 16.242], [3.579, 2.3, 15.998], [8.373, 2.678, 13.316], [1.968, 8.772, 17.425], [8.099, 3.563, 22.682], [5.699, 1.804, 20.672], [10.45, 9.453, 15.064], [0.448, 1.803, 20.67], [3.554, 5.39, 18.234], [7.099, 5.221, 17.745], [6.951, 1.81, 22.256], [3.216, 9.018, 15.804], [5.254, 8.871, 18.162], [8.902, 5.277, 18.296], [3.711, 1.733, 17.889], [7.449, 1.763, 18.673], [4.286, 3.563, 21.158], [8.565, 8.923, 18.352], [2.848, 7.061, 22.68], [5.699, 8.809, 20.672], [3.789, 10.394, 19.089], [9.537, 0.062, 21.153], [6.951, 5.311, 22.256], [3.171, 8.812, 20.865], [0.408, 3.564, 22.624], [4.286, 7.064, 21.155], [5.658, 0.063, 22.628], [0.407, 0.062, 22.626], [4.464, 10.246, 16.733], [1.613, 9.899, 18.91], [6.624, 7.336, 14.258], [9.537, 7.062, 21.153], [1.911, 2.143, 14.493], [4.681, 5.054, 16.739], [3.061, 9.934, 12.488], [3.486, 8.433, 13.875], [7.244, 3.681, 11.923], [7.04, 5.621, 13.398], [5.051, 7.739, 13.167], [0.111, 1.955, 18.748], [4.601, 7.698, 16.5], [7.064, 0.771, 14.31], [4.042, 6.307, 12.166], [6.95, 7.944, 17.514], [7.246, 6.847, 10.625], [6.297, 2.609, 15.631]]}, "structure_after_r2SCAN": {"cell_angstrom": [10.5, 10.5, 28.0], "elements": "O O O O Si O O Si O O O Si O O Si O O Si O O O O O O O O O O Si O Si O Si O O Si O Si O O O O Si O Si O O Si O O Si Si Si O O Si O O O O O Si Si O Si Si O Si Si Si O O O O O O O O O O O Hf Hf O Hf Hf O O O O O O O O O O O O O Hf O Hf O Hf O O O Hf O O O O Hf O O O O O Hf O Hf O Hf Hf Hf Hf Hf Hf Hf Hf O O O Hf Hf O O Hf O O O Hf O Hf Pr O Li O Li Li Li Li O O O O Li Pr", "tags": "10111101010011110011001101001001100010001001010101010111000000010100100111211111222121211122212122222212121112221111221211211111212212222222111211111111111111", "positions_angstrom": [[0.785, 1.58, 10.124], [8.316, 8.392, 5.497], [4.593, 3.614, 11.725], [0.225, 2.965, 12.292], [0.632, 3.063, 10.731], [8.936, 4.907, 12.592], [6.318, 6.711, 5.318], [3.42, 2.584, 11.229], [1.421, 1.264, 5.572], [6.244, 0.452, 10.402], [6.534, 1.057, 5.997], [5.37, 5.598, 6.01], [3.997, 9.623, 10.206], [4.4, 5.216, 9.658], [7.32, 10.006, 11.126], [9.865, 3.754, 9.961], [9.181, 1.003, 5.638], [1.27, 0.757, 8.869], [8.416, 0.386, 11.892], [2.926, 1.612, 12.399], [0.269, 9.429, 5.773], [5.67, 9.144, 5.805], [6.598, 8.959, 12.163], [3.124, 7.47, 9.033], [2.613, 5.385, 7.613], [6.409, 5.402, 11.436], [7.86, 4.992, 8.174], [8.038, 2.604, 7.355], [4.833, 5.178, 11.24], [3.978, 0.631, 5.773], [2.709, 4.539, 6.229], [8.434, 7.279, 12.232], [2.634, 8.725, 9.984], [3.137, 3.019, 6.526], [5.168, 0.045, 8.07], [8.206, 8.943, 8.397], [1.488, 9.702, 9.343], [0.126, 0.5, 6.156], [1.202, 4.577, 5.637], [2.591, 0.856, 7.942], [2.178, 3.57, 10.677], [9.595, 8.329, 7.818], [6.825, 8.054, 6.079], [2.132, 8.38, 11.448], [2.78, 1.459, 6.441], [4.053, 1.759, 9.956], [8.992, 4.563, 5.835], [7.569, 8.2, 13.291], [10.44, 6.802, 5.844], [9.828, 0.825, 14.158], [10.389, 5.257, 6.317], [9.579, 3.589, 13.299], [3.793, 6.082, 8.454], [10.375, 3.804, 14.665], [9.008, 6.133, 10.138], [8.339, 0.956, 13.479], [3.939, 5.173, 5.341], [8.042, 10.459, 7.832], [7.034, 8.044, 7.708], [0.086, 0.824, 7.768], [4.993, 6.322, 7.41], [9.786, 8.22, 6.203], [7.77, 4.099, 6.825], [7.99, 8.983, 9.991], [9.235, 4.966, 9.044], [4.82, 0.369, 9.621], [6.305, 4.276, 6.166], [5.329, 0.082, 6.447], [9.497, 6.185, 11.728], [7.97, 1.132, 6.72], [10.423, 5.112, 7.952], [6.46, 4.71, 14.712], [7.962, 1.966, 16.608], [5.577, 2.197, 17.675], [5.462, 7.07, 22.332], [9.14, 7.135, 18.764], [4.09, 7.19, 18.749], [6.866, 10.263, 18.391], [3.485, 3.518, 18.696], [2.065, 5.233, 14.056], [8.224, 1.819, 20.57], [1.504, 8.816, 21.959], [4.091, 0.067, 20.86], [9.019, 3.386, 18.727], [9.338, 3.569, 20.859], [2.223, 6.872, 12.929], [5.503, 5.314, 20.376], [0.542, 6.294, 11.868], [9.582, 9.145, 16.568], [1.606, 5.505, 17.117], [7.904, 7.065, 22.385], [2.652, 0.067, 22.383], [2.976, 5.317, 20.571], [0.803, 7.565, 14.516], [0.211, 7.069, 22.331], [8.678, 9.088, 13.954], [5.462, 3.566, 22.334], [0.254, 8.815, 20.374], [2.652, 3.566, 22.387], [1.504, 5.316, 21.959], [7.903, 0.066, 22.383], [6.756, 8.816, 21.96], [1.773, 10.311, 14.598], [1.505, 1.815, 21.959], [9.345, 5.747, 16.241], [0.253, 5.317, 20.373], [9.681, 10.503, 18.78], [0.653, 5.694, 15.449], [1.55, 1.161, 17.693], [2.975, 1.818, 20.57], [8.226, 8.816, 20.57], [8.224, 5.318, 20.569], [6.023, 6.162, 16.038], [3.512, 2.294, 15.765], [8.269, 2.64, 13.204], [1.814, 8.838, 17.078], [7.903, 3.568, 22.386], [5.502, 1.809, 20.377], [10.408, 9.423, 14.891], [0.252, 1.808, 20.375], [3.336, 5.401, 18.045], [6.913, 5.189, 17.537], [6.755, 1.815, 21.961], [3.199, 9.078, 15.598], [5.17, 8.883, 17.96], [8.726, 5.279, 18.03], [3.605, 1.737, 17.658], [7.35, 1.765, 18.362], [4.09, 3.568, 20.863], [8.418, 8.911, 18.102], [2.652, 7.066, 22.384], [5.503, 8.815, 20.376], [3.581, 10.401, 18.801], [9.341, 0.068, 20.858], [6.755, 5.317, 21.961], [2.975, 8.817, 20.57], [0.212, 3.569, 22.329], [4.09, 7.069, 20.86], [5.462, 0.068, 22.332], [0.211, 0.067, 22.331], [4.435, 10.304, 16.52], [1.419, 9.933, 18.591], [6.567, 7.32, 14.152], [9.341, 7.068, 20.858], [1.74, 2.146, 14.374], [4.429, 5.115, 16.52], [2.701, 9.919, 12.695], [3.427, 8.336, 13.744], [6.943, 3.61, 12.022], [7.053, 5.645, 13.303], [4.993, 7.74, 13.0], [-0.049, 1.97, 18.448], [4.512, 7.746, 16.281], [6.891, 0.741, 14.085], [3.985, 6.255, 12.067], [6.822, 7.908, 17.31], [7.236, 6.895, 10.61], [6.065, 2.54, 15.391]]}, "notes_on_the_results": {"known_limit": "Where our DFT code holds a lanthanide's 4f shell in the core, it uses pslibrary's PAW files with an added f projector. That projector was set by agreement with VASP, so a repeat in VASP isn't wholly independent. "}, "run_times": ["melt and quench of 2 cells with the learned potential PET-MAD, 64 runs (158 atoms): 2,025 to 6,160 s each on 4 vCPUs (AMD EPYC, Intel Xeon).", "r²SCAN relaxation in our DFT code, 128 runs (158 atoms): 114 to 981 s each on 16 vCPUs (AMD EPYC, Intel Xeon).", "HSE06 single point in our DFT code, 4 runs (158 atoms): 711 to 928 s each on 16 vCPUs (Intel Xeon)."]}